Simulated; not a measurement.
{"formula": "Cs3SbO4", "space_group": "Pnma", "property": "infrared spectrum", "method": {"name": "r²SCAN+rVV10, from the harmonic vibrations at Γ and the Born charges, with the response to a field in r²SCAN", "program": "dft", "known_error": "In our tests of r²SCAN on 200 measured infrared and Raman lines of 41 crystals, half of the frequencies were within 1.6% and nine in ten within 7%, soft ones worst, but no intensity was compared with a measurement."}, "notes": ["By symmetry, the optical modes are 14Ag + 10B1g + 14B2g + 10B3g, seen in Raman spectra alone; 13B1u + 9B2u + 13B3u, seen in infrared spectra alone; and 10Au, seen in neither.", "Only a few kinds of bond are examined in naming a mode's motion, so it may also stretch others.", "The lines are at their harmonic, transverse frequencies. Stability away from Γ wasn't calculated. Intensities are areas, averaged over directions and for a mole of the formula as it's written. A relative one has the largest as 100, and is null where symmetry forbids the line. Brackets give the direction of the field that is absorbed. Only the main shares of the kinetic energy are given.", "The values leave out spin–orbit coupling.", "The remaining notes are on the crystal's structure and ground state.", "The gap in r²SCAN+rVV10 is typically 20 to 30% too narrow, by our tests."], "caution": "Some of these results are doubtful; see the notes after them.", "values": {"infrared_active_lines": 35, "strongest_line_cm-1": 712, "its_intensity_km_per_mol": 514, "total_intensity_km_per_mol": 2728, "highest_polar_longitudinal_frequency_cm-1": 746, "lines": [{"frequency_cm-1": 22, "symmetry": "B1g", "relative_intensity": null, "raman_active": true, "kinetic_energy": "Cs 67%, O 24%"}, {"frequency_cm-1": 25, "symmetry": "B3g", "relative_intensity": null, "raman_active": true, "kinetic_energy": "Cs 83%, O 16%"}, {"frequency_cm-1": 34, "symmetry": "Au", "relative_intensity": null, "raman_active": false, "kinetic_energy": "Cs 81%, O 19%"}, {"frequency_cm-1": 34, "symmetry": "Ag", "relative_intensity": null, "raman_active": true, "kinetic_energy": "Cs 66%, Sb 21%"}, {"frequency_cm-1": 35, "symmetry": "B3u (∥ a)", "relative_intensity": 0, "raman_active": false, "kinetic_energy": "Cs 72%, Sb 19%"}, {"frequency_cm-1": 41, "symmetry": "Au", "relative_intensity": null, "raman_active": false, "kinetic_energy": "Cs 65%, Sb 18%, O 16%"}, {"frequency_cm-1": 44, "symmetry": "B2u (∥ b)", "relative_intensity": 0, "raman_active": false, "kinetic_energy": "Cs 77%, O 22%"}, {"frequency_cm-1": 46, "symmetry": "Ag", "relative_intensity": null, "raman_active": true, "kinetic_energy": "Cs 97%"}, {"frequency_cm-1": 48, "symmetry": "B2g", "relative_intensity": null, "raman_active": true, "kinetic_energy": "Cs 70%, Sb 19%"}, {"frequency_cm-1": 48, "symmetry": "B1u (∥ c)", "relative_intensity": 0, "raman_active": false, "kinetic_energy": "Cs 89%"}, {"frequency_cm-1": 49, "symmetry": "B3g", "relative_intensity": null, "raman_active": true, "kinetic_energy": "Cs 53%, Sb 30%, O 17%"}, {"frequency_cm-1": 51, "symmetry": "B2g", "relative_intensity": null, "raman_active": true, "kinetic_energy": "Cs 90%"}, {"frequency_cm-1": 53, "symmetry": "Au", "relative_intensity": null, "raman_active": false, "kinetic_energy": "Cs 86%"}, {"frequency_cm-1": 53, "symmetry": "B1g", "relative_intensity": null, "raman_active": true, "kinetic_energy": "Cs 91%"}, {"frequency_cm-1": 55, "symmetry": "B3g", "relative_intensity": null, "raman_active": true, "kinetic_energy": "Cs 95%"}, {"frequency_cm-1": 58, "symmetry": "Ag", "relative_intensity": null, "raman_active": true, "kinetic_energy": "Cs 76%, Sb 16%"}, {"frequency_cm-1": 61, "symmetry": "B3u (∥ a)", "relative_intensity": 0, "raman_active": false, "kinetic_energy": "Cs 81%, O 18%"}, {"frequency_cm-1": 64, "symmetry": "B2u (∥ b)", "relative_intensity": 0, "raman_active": false, "kinetic_energy": "Cs 95%"}, {"frequency_cm-1": 65, "symmetry": "B2g", "relative_intensity": null, "raman_active": true, "kinetic_energy": "Cs 87%"}, {"frequency_cm-1": 65, "symmetry": "B1u (∥ c)", "relative_intensity": 0, "raman_active": false, "kinetic_energy": "Cs 84%"}, {"frequency_cm-1": 65, "symmetry": "Ag", "relative_intensity": null, "raman_active": true, "kinetic_energy": "Cs 88%"}, {"frequency_cm-1": 68, "symmetry": "B2g", "relative_intensity": null, "raman_active": true, "kinetic_energy": "Cs 99%"}, {"frequency_cm-1": 69, "symmetry": "B1g", "relative_intensity": null, "raman_active": true, "kinetic_energy": "Cs 95%"}, {"frequency_cm-1": 71, "symmetry": "B1u (∥ c)", "relative_intensity": 0, "raman_active": false, "kinetic_energy": "Cs 96%"}, {"frequency_cm-1": 71, "symmetry": "B1g", "relative_intensity": null, "raman_active": true, "kinetic_energy": "Cs 87%"}, {"frequency_cm-1": 73, "symmetry": "Au", "relative_intensity": null, "raman_active": false, "kinetic_energy": "Cs 92%"}, {"frequency_cm-1": 73, "symmetry": "B3u (∥ a)", "relative_intensity": 4, "raman_active": false, "kinetic_energy": "Cs 63%, O 26%"}, {"frequency_cm-1": 74, "symmetry": "B2u (∥ b)", "relative_intensity": 3, "raman_active": false, "kinetic_energy": "Cs 93%"}, {"frequency_cm-1": 74, "symmetry": "Ag", "relative_intensity": null, "raman_active": true, "kinetic_energy": "Cs 70%, Sb 18%"}, {"frequency_cm-1": 76, "symmetry": "B2g", "relative_intensity": null, "raman_active": true, "kinetic_energy": "Cs 56%, Sb 30%"}, {"frequency_cm-1": 76, "symmetry": "B3g", "relative_intensity": null, "raman_active": true, "kinetic_energy": "Cs 90%"}, {"frequency_cm-1": 83, "symmetry": "B1g", "relative_intensity": null, "raman_active": true, "kinetic_energy": "Cs 44%, O 34%, Sb 22%"}, {"frequency_cm-1": 84, "symmetry": "B3u (∥ a)", "relative_intensity": 4, "raman_active": false, "kinetic_energy": "Cs 88%"}, {"frequency_cm-1": 84, "symmetry": "B1u (∥ c)", "relative_intensity": 2, "raman_active": false, "kinetic_energy": "Cs 79%"}, {"frequency_cm-1": 84, "symmetry": "B2u (∥ b)", "relative_intensity": 8, "raman_active": false, "kinetic_energy": "O 48%, Cs 35%, Sb 17%"}, {"frequency_cm-1": 85, "symmetry": "Au", "relative_intensity": null, "raman_active": false, "kinetic_energy": "Cs 48%, O 45%"}, {"frequency_cm-1": 86, "symmetry": "B3g", "relative_intensity": null, "raman_active": true, "kinetic_energy": "Cs 48%, O 44%"}, {"frequency_cm-1": 91, "symmetry": "Au", "relative_intensity": null, "raman_active": false, "kinetic_energy": "O 80%", "motion": "turns SbO₄ groups"}, {"frequency_cm-1": 95, "symmetry": "B3u (∥ a)", "relative_intensity": 9, "raman_active": false, "kinetic_energy": "Cs 44%, Sb 35%, O 21%", "motion": "shifts SbO₄ groups"}, {"frequency_cm-1": 99, "symmetry": "B1u (∥ c)", "relative_intensity": 3, "raman_active": false, "kinetic_energy": "Sb 47%, O 42%", "motion": "shifts SbO₄ groups"}, {"frequency_cm-1": 100, "symmetry": "B2u (∥ b)", "relative_intensity": 0, "raman_active": false, "kinetic_energy": "O 90%", "motion": "turns SbO₄ groups"}, {"frequency_cm-1": 101, "symmetry": "B2g", "relative_intensity": null, "raman_active": true, "kinetic_energy": "Cs 40%, Sb 38%, O 21%", "motion": "shifts SbO₄ groups"}, {"frequency_cm-1": 102, "symmetry": "B3u (∥ a)", "relative_intensity": 5, "raman_active": false, "kinetic_energy": "Cs 64%, O 21%, Sb 15%"}, {"frequency_cm-1": 103, "symmetry": "Ag", "relative_intensity": null, "raman_active": true, "kinetic_energy": "O 37%, Sb 33%, Cs 30%"}, {"frequency_cm-1": 107, "symmetry": "Ag", "relative_intensity": null, "raman_active": true, "kinetic_energy": "Cs 60%, Sb 24%, O 15%"}, {"frequency_cm-1": 107, "symmetry": "B3g", "relative_intensity": null, "raman_active": true, "kinetic_energy": "O 57%, Sb 22%, Cs 21%"}, {"frequency_cm-1": 107, "symmetry": "B1u (∥ c)", "relative_intensity": 18, "raman_active": false, "kinetic_energy": "Cs 48%, Sb 34%, O 18%"}, {"frequency_cm-1": 109, "symmetry": "B2u (∥ b)", "relative_intensity": 12, "raman_active": false, "kinetic_energy": "O 57%, Cs 22%, Sb 21%"}, {"frequency_cm-1": 112, "symmetry": "B1g", "relative_intensity": null, "raman_active": true, "kinetic_energy": "O 88%", "motion": "turns SbO₄ groups"}, {"frequency_cm-1": 114, "symmetry": "Au", "relative_intensity": null, "raman_active": false, "kinetic_energy": "O 60%, Sb 23%, Cs 17%"}, {"frequency_cm-1": 115, "symmetry": "B3u (∥ a)", "relative_intensity": 6, "raman_active": false, "kinetic_energy": "O 64%, Cs 19%, Sb 16%"}, {"frequency_cm-1": 117, "symmetry": "B1g", "relative_intensity": null, "raman_active": true, "kinetic_energy": "O 62%, Sb 36%"}, {"frequency_cm-1": 119, "symmetry": "B2g", "relative_intensity": null, "raman_active": true, "kinetic_energy": "Cs 41%, Sb 31%, O 28%"}, {"frequency_cm-1": 120, "symmetry": "B1u (∥ c)", "relative_intensity": 0, "raman_active": false, "kinetic_energy": "O 65%, Cs 24%", "motion": "turns SbO₄ groups"}, {"frequency_cm-1": 125, "symmetry": "Ag", "relative_intensity": null, "raman_active": true, "kinetic_energy": "O 81%", "motion": "turns SbO₄ groups"}, {"frequency_cm-1": 125, "symmetry": "B3g", "relative_intensity": null, "raman_active": true, "kinetic_energy": "O 86%", "motion": "turns SbO₄ groups"}, {"frequency_cm-1": 130, "symmetry": "B2g", "relative_intensity": null, "raman_active": true, "kinetic_energy": "O 82%", "motion": "turns SbO₄ groups"}, {"frequency_cm-1": 231, "symmetry": "Ag", "relative_intensity": null, "raman_active": true, "kinetic_energy": "O 99%", "motion": "bends SbO₄ groups"}, {"frequency_cm-1": 233, "symmetry": "B2u (∥ b)", "relative_intensity": 0, "raman_active": false, "kinetic_energy": "O 100%", "motion": "bends SbO₄ groups"}, {"frequency_cm-1": 236, "symmetry": "B2g", "relative_intensity": null, "raman_active": true, "kinetic_energy": "O 97%", "motion": "bends SbO₄ groups"}, {"frequency_cm-1": 239, "symmetry": "B1g", "relative_intensity": null, "raman_active": true, "kinetic_energy": "O 100%", "motion": "bends SbO₄ groups"}, {"frequency_cm-1": 243, "symmetry": "B1u (∥ c)", "relative_intensity": 0, "raman_active": false, "kinetic_energy": "O 98%", "motion": "bends SbO₄ groups"}, {"frequency_cm-1": 247, "symmetry": "B3g", "relative_intensity": null, "raman_active": true, "kinetic_energy": "O 97%", "motion": "bends SbO₄ groups"}, {"frequency_cm-1": 252, "symmetry": "Au", "relative_intensity": null, "raman_active": false, "kinetic_energy": "O 95%", "motion": "bends SbO₄ groups"}, {"frequency_cm-1": 259, "symmetry": "B3u (∥ a)", "relative_intensity": 0, "raman_active": false, "kinetic_energy": "O 90%", "motion": "bends SbO₄ groups"}, {"frequency_cm-1": 262, "symmetry": "B3u (∥ a)", "relative_intensity": 48, "raman_active": false, "kinetic_energy": "O 75%, Sb 25%", "motion": "bends SbO₄ groups"}, {"frequency_cm-1": 268, "symmetry": "Ag", "relative_intensity": null, "raman_active": true, "kinetic_energy": "O 77%, Sb 22%", "motion": "bends SbO₄ groups"}, {"frequency_cm-1": 270, "symmetry": "B1u (∥ c)", "relative_intensity": 44, "raman_active": false, "kinetic_energy": "O 80%, Sb 20%", "motion": "bends SbO₄ groups"}, {"frequency_cm-1": 271, "symmetry": "B2g", "relative_intensity": null, "raman_active": true, "kinetic_energy": "O 80%, Sb 20%", "motion": "bends SbO₄ groups"}, {"frequency_cm-1": 271, "symmetry": "Ag", "relative_intensity": null, "raman_active": true, "kinetic_energy": "O 80%, Sb 20%", "motion": "bends SbO₄ groups"}, {"frequency_cm-1": 275, "symmetry": "B2u (∥ b)", "relative_intensity": 54, "raman_active": false, "kinetic_energy": "O 80%, Sb 20%", "motion": "bends SbO₄ groups"}, {"frequency_cm-1": 286, "symmetry": "B3g", "relative_intensity": null, "raman_active": true, "kinetic_energy": "O 84%, Sb 15%", "motion": "bends SbO₄ groups"}, {"frequency_cm-1": 287, "symmetry": "Au", "relative_intensity": null, "raman_active": false, "kinetic_energy": "O 87%", "motion": "bends SbO₄ groups"}, {"frequency_cm-1": 289, "symmetry": "B3u (∥ a)", "relative_intensity": 0, "raman_active": false, "kinetic_energy": "O 88%", "motion": "bends SbO₄ groups"}, {"frequency_cm-1": 299, "symmetry": "B1u (∥ c)", "relative_intensity": 6, "raman_active": false, "kinetic_energy": "O 85%", "motion": "bends SbO₄ groups"}, {"frequency_cm-1": 301, "symmetry": "B2g", "relative_intensity": null, "raman_active": true, "kinetic_energy": "O 87%", "motion": "bends SbO₄ groups"}, {"frequency_cm-1": 314, "symmetry": "B1g", "relative_intensity": null, "raman_active": true, "kinetic_energy": "O 88%", "motion": "bends SbO₄ groups"}, {"frequency_cm-1": 697, "symmetry": "Ag", "relative_intensity": null, "raman_active": true, "kinetic_energy": "O 86%", "motion": "stretches Sb–O antisymmetrically"}, {"frequency_cm-1": 698, "symmetry": "B3u (∥ a)", "relative_intensity": 94, "raman_active": false, "kinetic_energy": "O 86%", "motion": "stretches Sb–O antisymmetrically"}, {"frequency_cm-1": 704, "symmetry": "B2g", "relative_intensity": null, "raman_active": true, "kinetic_energy": "O 86%", "motion": "stretches Sb–O antisymmetrically"}, {"frequency_cm-1": 704, "symmetry": "B1u (∥ c)", "relative_intensity": 86, "raman_active": false, "kinetic_energy": "O 86%", "motion": "stretches Sb–O antisymmetrically"}, {"frequency_cm-1": 708, "symmetry": "Ag", "relative_intensity": null, "raman_active": true, "kinetic_energy": "O 87%", "motion": "stretches Sb–O antisymmetrically"}, {"frequency_cm-1": 712, "symmetry": "B2u (∥ b)", "relative_intensity": 100, "raman_active": false, "kinetic_energy": "O 85%", "motion": "stretches Sb–O antisymmetrically"}, {"frequency_cm-1": 715, "symmetry": "B3u (∥ a)", "relative_intensity": 4, "raman_active": false, "kinetic_energy": "O 88%", "motion": "stretches Sb–O antisymmetrically"}, {"frequency_cm-1": 717, "symmetry": "Au", "relative_intensity": null, "raman_active": false, "kinetic_energy": "O 85%", "motion": "stretches Sb–O antisymmetrically"}, {"frequency_cm-1": 720, "symmetry": "B1u (∥ c)", "relative_intensity": 5, "raman_active": false, "kinetic_energy": "O 91%", "motion": "stretches Sb–O"}, {"frequency_cm-1": 720, "symmetry": "B3g", "relative_intensity": null, "raman_active": true, "kinetic_energy": "O 85%", "motion": "stretches Sb–O antisymmetrically"}, {"frequency_cm-1": 726, "symmetry": "B3u (∥ a)", "relative_intensity": 0, "raman_active": false, "kinetic_energy": "O 99%", "motion": "stretches Sb–O symmetrically"}, {"frequency_cm-1": 726, "symmetry": "B2g", "relative_intensity": null, "raman_active": true, "kinetic_energy": "O 99%", "motion": "stretches Sb–O symmetrically"}, {"frequency_cm-1": 726, "symmetry": "Ag", "relative_intensity": null, "raman_active": true, "kinetic_energy": "O 99%", "motion": "stretches Sb–O symmetrically"}, {"frequency_cm-1": 727, "symmetry": "B2g", "relative_intensity": null, "raman_active": true, "kinetic_energy": "O 86%", "motion": "stretches Sb–O antisymmetrically"}, {"frequency_cm-1": 729, "symmetry": "B1u (∥ c)", "relative_intensity": 8, "raman_active": false, "kinetic_energy": "O 95%", "motion": "stretches Sb–O"}, {"frequency_cm-1": 729, "symmetry": "B1g", "relative_intensity": null, "raman_active": true, "kinetic_energy": "O 85%, Sb 15%", "motion": "stretches Sb–O antisymmetrically"}]}, "structure": {"cell": {"a": 12.77, "b": 9.143, "c": 6.795}, "sites": [["Cs", "4c", 0.0759, 0.25, 0.1497], ["Cs", "8d", 0.1468, 0.0057, 0.7], ["Sb", "4c", 0.3883, 0.25, 0.7735], ["O", "4c", 0.0054, 0.25, 0.5562], ["O", "4c", 0.2663, 0.25, 0.9309], ["O", "8d", 0.1102, 0.5798, 0.1173]], "relaxed_in": "r²SCAN+rVV10", "starting_structure": "a calculated one from the Materials Project"}, "ground_state": {"method": "r²SCAN+rVV10", "program": "dft", "energy_above_hull_meV_per_atom": 0, "magnetic_order": "none"}, "notes_on_the_results": {"notes": ["The second strongest line, at 698 cm⁻¹, is 94% as strong as the strongest, so a small error could make them change places.", "The Born charges, as means over directions and each element's atoms, are 1.33 for Cs, 3.03 for Sb and −1.76 for O. A line's dipole needn't follow from the mean Born charges, since their principal values run from 1.09 to 1.59 for Cs and from −2.38 to −1.32 for O."]}, "run_times": {"this_property": ["r²SCAN+rVV10 finite-difference Γ-point phonons with their ground state (32 atoms, 12 k-points): 2.9 min on 16 vCPUs (AMD EPYC).", "r²SCAN DFPT permittivity and Born charges with their ground state (32 atoms, 12 k-points, further k-points of its own for the field's response): 37 s on 16 vCPUs (AMD EPYC).", "Together these used 56 vCPU-minutes."]}}